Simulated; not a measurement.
{"property": "adsorption energy", "adsorbate": "SiH4", "adsorbate_name": "silane", "adsorbate_formula": "H4Si", "surface": "bare Re(0001)", "series": ["Adsorption of the hydrides of Si, P, S and Cl on bare Re(0001), changing the element", "Adsorption of the chlorosilanes on bare Re(0001), changing the number of Cl", "Adsorption of SiH4 on the close-packed faces of bare metals, changing the metal"], "definition": "The energy of the slab with one adsorbate, less those of the relaxed clean slab and the free adsorbate, so that a negative one means binding. It has no zero-point, thermal or spin–orbit term.", "method": "Plane-wave PAW DFT, with a dipole correction and Gaussian smearing of 0.2 eV, extrapolated to none. r²SCAN+rVV10 relaxed the slabs at a cutoff of 570 eV with a shifted 2×2 mesh, and their energies are single points with a Γ-centred 3×3 mesh. rev-vdW-DF2, vdW-DF2 and RPBE each relaxed the lowest structure and its references again, with no search of its own (so a looser form may be lower in it) and with the slab scaled to its own lattice, at 510 eV (570 for vdW-DF2). The free adsorbate is in a box, at Γ with 0.01 eV of smearing. The DFT code's cutoffs are the middle of a smooth edge, and its single points have its search for lower electronic states. The slab's runs have no spin.", "slab": "The slab was cut from the bulk crystal, with 4 atomic layers. The lowest 2 are held at the bulk's places. Its cell has 64 Re, and one adsorbate on one side, which is 0.95 per nm².", "search": "The learned potential PET-MAD with D3 and another learned potential proposed poses from 208 starts and 48 further moves. DFT took a few steps in 4 trials, and went on to relax 2. The search was for the whole molecule, and didn't look for its reactions, whose products may lie much lower. Starts were put in contact, so a barrier may lie between the gas and a structure here.", "known_errors": "Against 16 measured energies of NH₃ and small organic molecules on Cu, Ag, Au and Pt, r²SCAN+rVV10 failed our check. It missed them by 0.22 eV on average (31% of their mean), always binding too strongly, and changes between like cases by 0.22 eV (42%). The other methods' errors in the energies were 11% in rev-vdW-DF2, 34% in vdW-DF2 and 55% in RPBE (4 cases). None of those adsorbates had Si. Against the RPA on its own structures, on Cu, Ru, Mo and TiN, r²SCAN+rVV10 bound molecules more strongly by 0.42 eV on average (44%, in 38 cases), and atoms and radicals by 0.45 eV (12%, in 17). rev-vdW-DF2 did so by 21% and 13%. In 70 random cases, two searches that were at least as thorough as this one differed by over 0.05 eV in five (by up to 1.2 eV, or about 50%), and in a sixth only one of them found a minimum with the molecule whole. So a lower structure is missed in a few per cent or more. In 25 cases, 1.3 to 2 times the area moved the energy by 0.02 eV on average (1%), and 0.19 at most. On ten metallic faces two more held layers moved CO's and O's energies by 0.06 eV on average (2%), and by 0.13 at most.", "doubts": ["Some of these results are doubtful; see the notes after them."], "adsorption_energy_eV": {"r²SCAN+rVV10": -3.13, "rev-vdW-DF2": -2.66, "vdW-DF2": -1.28, "RPBE": -2.09}, "agreement": "The 4 functionals agree on the sign. They span 1.85 eV, or 59% of r²SCAN+rVV10's value.", "in_r²SCAN+rVV10": {"geometry": {"about": "A bond here is a distance within 0.4 Å of the sum of two covalent radii, or 0.3 Å with H.", "binding": "Its Si is bonded to 3 Re of the surface; 3 of its H are each bonded to 1 Re of the surface.", "bonds_to_the_surface": {"adsorbate Si (which had bonds to 4 H) to surface Re": {"ang": [2.46, 2.46, 2.46], "bond_index_ICOBI": [0.39, 0.39, 0.39]}, "adsorbate H (which had bonds to 1 Si) to surface Re": {"ang": [1.78, 1.78, 1.78], "bond_index_ICOBI": [0.32, 0.32, 0.32]}}, "height_of_its_lowest_Si_over_the_outermost_Re_ang": 1.9, "its_most_changed_bonds_free_and_adsorbed_ang": {"Si–H": [[1.481, 1.753], [1.481, 1.753], [1.481, 1.752], [1.481, 1.479]]}, "largest_move_in_the_slab_but_for_H_ang": {"Re": 0.1}, "shortest_distance_to_its_periodic_images_ang": 7.97}, "parts_of_the_energy_eV": {"straining_the_slab": 0.2, "straining_the_adsorbate": 2.14, "joining_the_two_in_those_shapes": -5.47}, "rVV10's_term_within_the_whole_eV": -0.32, "bader_charges_e": {"net_on_the_adsorbate's_atoms": -0.31, "at_its_closest_bonds_before_and_after": {"adsorbate Si (which had bonds to 4 H)": [2.77, 1.84], "adsorbate H (which had bonds to 1 Si)": [-0.69, -0.5], "surface Re": [-0.08, 0.0]}}, "dipole_of_the_free_adsorbate_debye": 0.0, "work_function_clean_and_covered_eV": [5.11, 4.74], "d_band_centre_of_the_clean_site_from_the_fermi_level_eV": {"Re": -0.39}, "vibrations": {"about": "Harmonic and unscaled. The slab is fixed. Modes against the surface are rough, and those under 100 cm⁻¹ aren't listed.", "free_per_cm": [2243, 2243, 2242, 2233, 977, 977, 908, 907, 907], "adsorbed_per_cm": [2229, 1666, 1664, 1659, 994, 994, 946, 630, 629, 482, 391, 384, 383, 210, 210], "change_of_zero_point_energy_on_adsorption_eV": -0.01}, "other_relaxed_structures": [{"binding": "Its Si is bonded to 3 Re of the surface; 3 of its H are each bonded to 1 Re of the surface.", "closest_bonds": ["adsorbate Si (which had bonds to 4 H) to surface Re, 2.46 Å", "adsorbate Si (which had bonds to 4 H) to surface Re, 2.47 Å"], "energy_from_the_same_zero_eV": -3.02}], "structure": {"about": "In Å, from the slab's nearest atom, with z along the outward normal.", "cell_ang": [[11.006, 0.0, 0.0], [-5.503, 9.532, 0.0], [0.0, 0.0, 24.0]], "adsorbate": ["Si 1.43 -0.82 1.82", "H 2.94 0.05 1.77", "H 1.43 -2.58 1.77", "H -0.09 0.05 1.78", "H 1.43 -0.82 3.30"], "nearest_atoms_of_the_slab": ["Re 0.00 0.00 0.00", "Re 1.42 -2.47 -0.01", "Re 2.85 0.00 -0.01", "Re 5.56 -0.03 -0.09", "Re 2.81 -4.80 -0.09", "Re 4.18 2.37 -0.09", "Re 0.04 -4.81 -0.09", "Re -2.72 -0.03 -0.10", "Re -1.33 2.37 -0.10", "Re 4.21 -2.43 -0.10", "Re -1.35 -2.43 -0.10", "Re 1.43 2.39 -0.10"]}}, "as_the_other_functionals_relaxed_it": {"rev-vdW-DF2": {"lattice_longer_by_percent": 0.5, "bond_from_its_Si_to_Re_ang": 2.48}, "vdW-DF2": {"lattice_longer_by_percent": 3.0, "bond_from_its_Si_to_Re_ang": 2.53}, "RPBE": {"lattice_longer_by_percent": 1.2, "bond_from_its_Si_to_Re_ang": 2.48}}, "orbital_levels_from_the_vacuum_eV": {"about": "An empty level within 1.2 eV of the vacuum is left out.", "r²SCAN+rVV10": {"free_adsorbate": {"highest_filled": -8.83}}}, "notes_on_the_results": {"doubts": ["It counts as whole, but has 3 Si–H bonds stretched by over 18%, and so has gone part of the way to a reaction."]}, "runs_below": "They are those on the slab with its adsorbate, and any that ran out of memory. The references' had like inputs, and are left out with their warnings. The first steps were stopped after six on purpose, which the DFT code can call a failure.", "run_times": ["relaxations with a learned potential, and not DFT (69 atoms): 19 s on one shared H100.", "search for poses with the learned potential PET-MAD-S 1.6.0 and D3 (69 atoms): 461 s on 16 vCPUs (Intel Xeon).", "r²SCAN+rVV10 first steps from several poses in the DFT code (69 atoms): 444 s on 8 vCPUs (AMD EPYC).", "r²SCAN+rVV10 forces at displaced structures, for vibrations, in the DFT code (69 atoms): 1,439 s on 8 vCPUs (AMD EPYC).", "r²SCAN+rVV10 single point, 2 runs (69 atoms): 221 to 410 s each on 8 vCPUs (AMD EPYC).", "rev-vdW-DF2 relaxation (69 atoms): 78 s on 8 vCPUs (AMD EPYC).", "rev-vdW-DF2 single point (69 atoms): 85 s on 8 vCPUs (AMD EPYC).", "vdW-DF2 relaxation (69 atoms): 89 s on 8 vCPUs (AMD EPYC).", "vdW-DF2 single point (69 atoms): 69 s on 8 vCPUs (AMD EPYC).", "RPBE relaxation (69 atoms): 74 s on 8 vCPUs (AMD EPYC).", "RPBE single point (69 atoms): 63 s on 8 vCPUs (AMD EPYC)."]}